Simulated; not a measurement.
{"formula": "C11H14ClNO", "space_group": "P-1", "property": "electric field gradients and quadrupole couplings", "method": {"name": "r²SCAN+rVV10", "program": "dft", "known_error": "In our tests on 74 crystals, 83 quadrupole couplings of various elements lay typically 10% from the measured ones, and within 25% four times in five, though small ones can be far off."}, "notes": ["The gradients are for atoms at rest. Vzz is the tensor's principal value of largest size. A coupling is the size of eQVzz/h, for the isotope's tabulated quadrupole moment Q (Stone, IAEA, INDC(NDS)-0833, 2021). A site's number counts its element's sites in the structure's order.", "Our tests had no ²H, and no ¹⁴N in a molecule. Where water or a CH₃, NH₃ or NH₄ group turns, a measured coupling is an average, and can be far smaller.", "The remaining notes are on the crystal's structure and ground state.", "In a crystal of molecules, the gap in r²SCAN+rVV10 was typically 35 to 45% narrower than by G₀W₀ in our tests."], "caution": "Some of these results are doubtful; see the notes after them.", "values": {"sites": {"C1": {"Vzz_1e21_V_per_m2": -3.66, "asymmetry": 0.6}, "C2": {"Vzz_1e21_V_per_m2": 2.95, "asymmetry": 0.22}, "C3": {"Vzz_1e21_V_per_m2": 2.28, "asymmetry": 0.47}, "C4": {"Vzz_1e21_V_per_m2": 3.08, "asymmetry": 0.01}, "C5": {"Vzz_1e21_V_per_m2": -0.46, "asymmetry": 0.7}, "C6": {"Vzz_1e21_V_per_m2": 2.52, "asymmetry": 0.24}, "C7": {"Vzz_1e21_V_per_m2": 3.26, "asymmetry": 0.39}, "C8": {"Vzz_1e21_V_per_m2": -0.53, "asymmetry": 0.98}, "C9": {"Vzz_1e21_V_per_m2": 2.39, "asymmetry": 0.3}, "C10": {"Vzz_1e21_V_per_m2": 3.39, "asymmetry": 0.13}, "C11": {"Vzz_1e21_V_per_m2": 0.42, "asymmetry": 0.43}, "H1": {"Vzz_1e21_V_per_m2": 2.74, "asymmetry": 0.03, "isotope": "2H", "quadrupole_coupling_size_MHz": 0.189, "highest_NQR_line_MHz": 0.143}, "H2": {"Vzz_1e21_V_per_m2": 2.64, "asymmetry": 0.06, "isotope": "2H", "quadrupole_coupling_size_MHz": 0.182, "highest_NQR_line_MHz": 0.139}, "H3": {"Vzz_1e21_V_per_m2": 2.71, "asymmetry": 0.02, "isotope": "2H", "quadrupole_coupling_size_MHz": 0.187, "highest_NQR_line_MHz": 0.141}, "H4": {"Vzz_1e21_V_per_m2": 3.24, "asymmetry": 0.19, "isotope": "2H", "quadrupole_coupling_size_MHz": 0.224, "highest_NQR_line_MHz": 0.179}, "H5": {"Vzz_1e21_V_per_m2": 2.71, "asymmetry": 0.06, "isotope": "2H", "quadrupole_coupling_size_MHz": 0.187, "highest_NQR_line_MHz": 0.143}, "H6": {"Vzz_1e21_V_per_m2": 2.86, "asymmetry": 0.08, "isotope": "2H", "quadrupole_coupling_size_MHz": 0.197, "highest_NQR_line_MHz": 0.152}, "H7": {"Vzz_1e21_V_per_m2": 2.73, "asymmetry": 0.02, "isotope": "2H", "quadrupole_coupling_size_MHz": 0.188, "highest_NQR_line_MHz": 0.142}, "H8": {"Vzz_1e21_V_per_m2": 2.89, "asymmetry": 0.07, "isotope": "2H", "quadrupole_coupling_size_MHz": 0.2, "highest_NQR_line_MHz": 0.153}, "H9": {"Vzz_1e21_V_per_m2": 2.85, "asymmetry": 0.03, "isotope": "2H", "quadrupole_coupling_size_MHz": 0.197, "highest_NQR_line_MHz": 0.149}, "H10": {"Vzz_1e21_V_per_m2": 2.72, "asymmetry": 0.02, "isotope": "2H", "quadrupole_coupling_size_MHz": 0.188, "highest_NQR_line_MHz": 0.142}, "H11": {"Vzz_1e21_V_per_m2": 2.89, "asymmetry": 0.07, "isotope": "2H", "quadrupole_coupling_size_MHz": 0.199, "highest_NQR_line_MHz": 0.153}, "H12": {"Vzz_1e21_V_per_m2": 2.83, "asymmetry": 0.02, "isotope": "2H", "quadrupole_coupling_size_MHz": 0.196, "highest_NQR_line_MHz": 0.148}, "H13": {"Vzz_1e21_V_per_m2": 2.82, "asymmetry": 0.02, "isotope": "2H", "quadrupole_coupling_size_MHz": 0.195, "highest_NQR_line_MHz": 0.147}, "H14": {"Vzz_1e21_V_per_m2": 2.87, "asymmetry": 0.06, "isotope": "2H", "quadrupole_coupling_size_MHz": 0.199, "highest_NQR_line_MHz": 0.152}, "O": {"Vzz_1e21_V_per_m2": -14.5, "asymmetry": 0.42, "isotope": "17O", "quadrupole_coupling_size_MHz": 8.97, "highest_NQR_line_MHz": 2.61}, "N": {"Vzz_1e21_V_per_m2": -7.33, "asymmetry": 0.26, "isotope": "14N", "quadrupole_coupling_size_MHz": 3.62, "highest_NQR_line_MHz": 2.95}, "Cl": {"Vzz_1e21_V_per_m2": 34.7, "asymmetry": 0.13, "Vzz_axis": "towards a neighbouring C", "isotope": "35Cl", "quadrupole_coupling_size_MHz": 68.5, "highest_NQR_line_MHz": 34.3}}}, "structure": {"cell": {"a": 5.139, "b": 7.641, "c": 13.125, "alpha": 90.07, "beta": 85.11, "gamma": 77.01}, "sites": [["C", "2i", 0.0128, 0.3815, 0.2464], ["C", "2i", 0.0234, 0.1181, 0.7152], ["C", "2i", 0.1131, 0.2609, 0.4411], ["C", "2i", 0.1376, 0.6347, 0.5771], ["C", "2i", 0.177, 0.8831, 0.104], ["C", "2i", 0.1882, 0.5722, 0.6744], ["C", "2i", 0.1825, 0.2006, 0.5454], ["C", "2i", 0.2257, 0.8181, 0.2119], ["C", "2i", 0.2641, 0.2772, 0.2626], ["C", "2i", 0.3129, 0.2186, 0.3605], ["C", "2i", 0.4073, 0.8011, 0.0256], ["H", "2i", -0.007, 0.849, 0.0821], ["H", "2i", 0.088, 0.9712, 0.7179], ["H", "2i", 0.1408, 0.0301, 0.1035], ["H", "2i", 0.2021, 0.8247, 0.4141], ["H", "2i", 0.1875, 0.1739, 0.7386], ["H", "2i", 0.2942, 0.5987, 0.5151], ["H", "2i", 0.283, 0.671, 0.2113], ["H", "2i", 0.3801, 0.4871, 0.6881], ["H", "2i", 0.3684, 0.8528, 0.9495], ["H", "2i", 0.3929, 0.8664, 0.2393], ["H", "2i", 0.4181, 0.244, 0.1996], ["H", "2i", 0.4045, 0.169, 0.9551], ["H", "2i", 0.436, 0.6551, 0.0216], ["H", "2i", 0.5059, 0.137, 0.3758], ["O", "2i", 0.4152, 0.1809, 0.5695], ["N", "2i", 0.0194, 0.8272, 0.3892], ["Cl", "2i", 0.0532, 0.5444, 0.8758]], "relaxed_in": "r²SCAN+rVV10", "starting_structure": "a measured one from the Crystallography Open Database"}, "ground_state": {"method": "r²SCAN+rVV10", "program": "dft", "energy_above_hull_meV_per_atom": 166, "magnetic_order": "none"}, "notes_on_the_results": {"notes": ["By Löwdin's projections, Cl's p orbital along the axis of Vzz holds 1.28 electrons, and the two across it 1.94 each on average. These counts move charge from anions to cations, so they compare only between sites with like neighbours, and to about 0.03 electron. In our tests such counts followed large changes of a gradient, but not always those of about 10%.", "Where the asymmetry is near 1, Vzz's sign and axis say little.", "The remaining notes are on the crystal's structure and ground state.", "Its volume ends 5% smaller than in the measured structure from which it began. The calculation leaves out thermal and zero-point expansion."]}, "run_times": {"this_property": ["r²SCAN+rVV10 single point with electric field gradients (56 atoms, 80 k-points): 35 s on 16 vCPUs (Intel Xeon).", "r²SCAN+rVV10 single point (56 atoms, 80 k-points): 45 s on 16 vCPUs (Intel Xeon).", "Together these used 21 vCPU-minutes."]}}